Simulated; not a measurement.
{"formula": "La5ScAg4", "space_group": "P4/mmm", "property": "relaxed structure and formation energy", "method": {"name": "r²SCAN", "program": "dft", "known_error": "On alloys and other crystals with few anions or none in our tests, it missed measured formation enthalpies by 0.05 eV per atom and volumes by 1.5% on average. Its competing phases and elements may have used any of our builds. Put on one zero, their energies agreed within 0.13 meV per atom in nine of ten, but about one magnetic run in fifty ended in another state."}, "notes": ["A learned potential took the relaxation's first steps, and DFT finished it. No distortion of lower symmetry was looked for, except any that an order of spins or orbitals brings, so the crystal may be unstable against one.", "The hull is built from a list of measured and predicted phases of these elements, in the same method. Most of those were relaxed by a learned potential and then loosely by DFT, which in a few left the potential's cell as it was.", "In our tests the cohesive energies of 22 transition metals missed by 0.4 eV per atom on average, and a compound carries its elements' errors in proportion.", "The states at the Fermi level are averaged over about 0.1 eV.", "A label such as La1 counts that element's sites, in the structure's order.", "The formation energy is relative to double hcp La, hcp Sc (ferromagnetic in r²SCAN, unlike the real metal; the moments lower that metal by about 40 meV per Sc atom) and fcc Ag.", "Our list of phases has no other structure of this formula, so none was compared."], "structure": {"cell": {"a": 3.823, "c": 19.493}, "sites": [["La", "1a", 0, 0, 0], ["La", "2g", 0, 0, 0.1948], ["La", "2g", 0, 0, 0.3891], ["Sc", "1d", 0.5, 0.5, 0.5], ["Ag", "2h", 0.5, 0.5, 0.0966], ["Ag", "2h", 0.5, 0.5, 0.2968]], "relaxed_in": "r²SCAN", "before_relaxation": {"source": "a calculated one from the Alexandria database", "space_group": "P4/mmm", "cell": {"a": 3.805, "c": 19.743}, "sites": [["La", "1a", 0, 0, 0], ["La", "2g", 0, 0, 0.1962], ["La", "2g", 0, 0, 0.3905], ["Sc", "1d", 0.5, 0.5, 0.5], ["Ag", "2h", 0.5, 0.5, 0.0973], ["Ag", "2h", 0.5, 0.5, 0.2969]]}}, "values": {"formation_energy_eV_per_atom": -0.186, "energy_above_hull_meV_per_atom": 32, "cohesive_energy_eV_per_atom": 3.7, "band_gap_eV": 0.0, "states_at_fermi_level_per_eV_per_atom": 0.9, "unenhanced_sommerfeld_coefficient_mJ_per_K2_per_mol_of_atoms": 2.13, "density_g_per_cm3": 6.82, "volume_Å3_per_atom": 28.49, "magnetic_order": "none", "dimensions_of_bonding": 3, "is_polar": false, "nearest_neighbours_Å": {"La–Ag": 3.25, "La–Sc": 3.46}, "neighbours": {"La1": "8 Ag at 3.30 Å and 6 La (2 at 3.80 and 4 at 3.82 Å)", "La2": "8 Ag (4 at 3.31 and 4 at 3.36 Å) and 6 La (1 at 3.79, 1 at 3.80 and 4 at 3.82 Å)", "La3": "4 Ag at 3.25 Å, 4 Sc at 3.46 Å and 5 La (1 at 3.79 and 4 at 3.82 Å)", "Sc": "8 La at 3.46 Å, 4 Sc at 3.82 Å and 2 Ag at 3.96 Å", "Ag1": "8 La (4 at 3.30 and 4 at 3.31 Å) and 6 Ag (1 at 3.77, 4 at 3.82 and 1 at 3.90 Å)", "Ag2": "8 La (4 at 3.25 and 4 at 3.36 Å), 5 Ag (4 at 3.82 and 1 at 3.90 Å) and 1 Sc at 3.96 Å"}, "lowest_mixture_of_other_formulas": [{"formula": "La2Ag", "space_group": "Pnma", "share_of_atoms": 0.45, "formation_energy_eV_per_atom": -0.181, "structure_is_by_analogy": true}, {"formula": "LaAg", "space_group": "Pnma", "share_of_atoms": 0.4, "formation_energy_eV_per_atom": -0.268, "structure_is_by_analogy": true}, {"formula": "Sc2Ag", "space_group": "Fd-3m", "share_of_atoms": 0.15, "formation_energy_eV_per_atom": -0.195, "structure_is_from": "Alexandria"}], "energy_above_that_mixture_meV_per_atom": 32}, "notes_on_the_results": {"notes": ["No lower state came from starting with parallel or opposed spins."]}, "run_times": {"relaxation_and_ground_state": ["The learned potential PET-MAD, first guess at the structure, which DFT may not use (10 atoms): 10 s on 4 vCPUs (AMD EPYC).", "r²SCAN single point, 9 runs (10 atoms): from 13 s (162 k-points, light settings) to 40 s (324 k-points) on 4 vCPUs, summing to 3.5 min.", "r²SCAN single point, 3 runs (20 atoms, spin-polarised, light settings): from 19 s (98 k-points) to 32 s (81 k-points) on 16 vCPUs, summing to 78 s.", "r²SCAN relaxation (10 atoms, 128 k-points, 4 steps): 28 s on 4 vCPUs (AMD EPYC).", "r²SCAN single point with band energies (10 atoms, 162 k-points, bands at 111 k-points): 13 s on 16 vCPUs (AMD EPYC).", "Together these used 41 vCPU-minutes."]}}